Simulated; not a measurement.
{"property": "core-level binding energies and their shifts (XPS)", "surface": "amorphous Al₂O₃ with 7.2 F per nm²", "species": "PH3 (phosphine), adsorbed whole. Its P is bonded to 1 Al of the surface.", "structure_from": "r²SCAN+rVV10 in our DFT code relaxed it, after a search with a learned potential. It's the lowest structure found in which the adsorbate stays whole, and its reactions, which may lead lower, weren't searched for. In that functional it lies at -0.86 eV from the clean slab and the free adsorbate.", "series": ["Core levels after adsorption of the hydrides of Si, P, S and Cl on amorphous Al₂O₃ with 7.2 F per nm², changing the element", "Core levels after adsorption of the hydrides of group 15 on amorphous Al₂O₃ with 7.2 F per nm², changing the element", "Core levels after adsorption of PH3 on amorphous Al₂O₃, changing how the surface is ended"], "slab": "The slab was cut from a glass that the learned potential PET-MAD-S 1.6 quenched from the melt, and that r²SCAN+rVV10 relaxed to zero stress. Its lower part is held, and carries three split water molecules. That potential placed the water, and annealed the slab, and r²SCAN+rVV10 then chose among several forms. The top's F atoms took the places of the hydroxyls from four split water molecules. Here its cell has 36 Al, 53 O, 8 F, 9 H and P in all, on 1.11 nm², which makes 0.90 of the added species per nm². This is one patch of 1.1 nm² of one glass, whose sites differ from each other and from other patches'. The clean face is metastable, as a rearranged form of a slab of 103 atoms lies about 1.2 eV lower in r²SCAN+rVV10.", "definition": "A binding energy is the energy that takes one electron out of that atom's core shell, with the other electrons relaxed and the nuclei held, as in the main line of an X-ray photoelectron spectrum (XPS). It counts from the clean face's vacuum level, with the substrate's own lines held where they are on the clean face, as spectra are aligned in practice. A measured spectrum counts from the sample's Fermi level, and so lies several eV lower, so it's the distances between the lines here, the substrate's included, that compare with one. A shift is this line less the other, so that a positive one is a higher binding energy. Its initial-state part is the change in the depth of the shell's Kohn–Sham level without a hole, and its final-state part is the rest, which is negative where the hole is better screened. Satellites, multiplets and vibrations are left out.", "method": "Plane-wave PAW DFT in VASP 6.6.1, in r²SCAN, HSE06 and PBEsol, all on that one structure, with a cutoff of 450 eV, real-space projectors, Gaussian smearing of 0.05 eV, the Γ point, and the Coulomb kernel cut off across the vacuum. The PAW files are Al_GW, O, F, H and P_GW. Each energy is the difference of two self-consistent total energies, with and without the hole (ΔSCF). The hole is spherical and has no spin, and the rest of the core is frozen. The runs have no spin. The electron leaves the slab. Our own classical correction turns the thin slab, with a hole in every cell, into a thick solid with one hole. It treats the hole as a charge in a layered dielectric (after Komsa and Pasquarello, Phys. Rev. Lett. 110, 095505, 2013), whose permittivity is the slab's own answer to a field in r²SCAN. With a hole the bands' fillings are held, with few or no empty bands, so VASP's warnings of too few bands and of their order are expected. The energy is minimised until a step gains under 3 meV, or for at most 16 steps (twice, if those still gain over 30), in PBEsol from the ground state's orbitals, and then in each other functional from the last one's. That aims at the state which grows out of the ground state, though where the hole pulls an empty level down, electrons can drift into it. Charges are Bader's, from critic2, and count the hole's own. They're only a rough guide to a shift, since a hole makes its atom's basin swell, and the border between two atoms of one element moves easily. So a species' gain of Bader electrons overstates what the hole draws from the slab, most of all where its atom is bonded to the surface. A bond here is a distance within about 0.4 Å of the sum of two covalent radii.", "scale": "The calculation gives only differences, so each functional is made to match one measured line of each element, which no shift depends on: P 2p3/2 at 137.04 eV in PH3 gas (our estimate from the 136.87 eV of Perry et al., 1974, on a later calibration); Al 2p3/2 at 72.7 eV from the Fermi level in aluminium (as given by Preobrajenski et al., 2021), with HSE06 made to match r²SCAN on AlCl3 gas instead; O 1s at 539.9 eV in H2O gas (as given by Ozaki et al., 2016). ", "known_errors": "Our lab check was on OH, water and small molecules on oxides, half of them on TiO₂. r²SCAN missed 14 measured shifts between two lines of one element in one sample by 0.30 eV on average, or 11% of their mean size (HSE06 by 0.31 eV and PBEsol by 0.29 eV), and by 1.1 at most, and had the right sign in 14 of the 14 of 0.2 eV or more. It missed 4 distances between lines of unlike elements by 0.34 eV on average, or 0.16% (HSE06 by 0.26 eV and PBEsol by 0.53 eV), and by 0.5 at most. That met our own marks. It had no case like this one, with such a species on this sort of substrate, so these values' errors may be larger. The scale of Al is set in a metallic crystal, and carries over to other materials less well. On such scales r²SCAN's binding energies of gases were off from measurements by -0.1 to +0.1 eV for Sn, -1.2 to -0.3 eV for Ti, -1.1 to -0.3 eV for Cr, +0.3 to +0.4 eV for Fe and +0.2 to +0.9 eV for Co (at most 0.3%), and no other element was tested. A distance between such a line and another element's has that error too, and shifts between like compounds should be surer. On the molecules by which we chose the PAW files, r²SCAN's shifts differed on average from those of all-electron PySCF, whose whole core relaxes, by 0.25 eV for P (7%; 6 molecules; 0.10 eV in the final-state part alone), 0.15 eV for Al (6%; 6 molecules; 0.09 eV in the final-state part alone) and 0.03 eV for O (2%; 8 molecules; 0.05 eV in the final-state part alone). In tests on a few insulators and semiconductors, a line moved by 0.03 eV on average and 0.16 at most with the holes twice as far apart, at the same coverage (21 holes, in PBEsol); by 0.03 eV on average and 0.10 at most with a thicker slab (9 holes, in PBEsol); by 0.01 eV on average and 0.08 at most with a finer k-mesh (15 holes, in PBEsol); by 0.03 eV on average and 0.13 at most with a cutoff of 600 eV and exact projectors (9 holes, in r²SCAN). Between our thin slabs of one compound, the distance of the substrate's own lines from each other varies by up to about 0.4 eV (0.7 in SrTiO₃). No shift of a surface species from a free molecule was checked against measurements, and such a one also has the error of the face's vacuum level. The lines are for this coverage, and include the field of the species in the other cells. In three PBEsol tests outside metals, a quarter of the coverage moved a line by 0.14 to 0.37 eV, or 14 to 27% of the species' change to the vacuum level. A line also depends on its structure: bonds 0.02 Å shorter moved one molecule's Hf 4f by 0.22 eV.", "substrate": {"about": "Its own lines are of a hole on one atom near the clean slab's middle, which is only 5 Å under its outermost atoms, moved by their initial-state shifts to the mean of that element's atoms there.", "binding_energy_eV": {"Al 2p3/2": {"r²SCAN": 81.18, "HSE06": 81.2, "PBEsol": 80.92}, "O 1s": {"r²SCAN": 537.72, "HSE06": 537.72, "PBEsol": 537.74}}, "standard_deviation_of_those_atoms'_levels_in_r²SCAN_eV": {"Al": 0.41, "O": 0.36}, "electronic_permittivity_in_the_slab's_middle_in_r²SCAN": 2.7, "change_of_the_vacuum_level_from_the_clean_face's_in_r²SCAN_eV": -0.94}, "lines": [{"line": "P 2p3/2", "atom": "P1", "which_is": "P in PH3, bonded to 3 H, and to Al of the surface", "atoms_like_it_with_itself": 1, "bond_lengths_ang": {"H": [1.41, 1.41, 1.41], "surface Al": [2.54]}, "height_over_the_clean_face's_outermost_heavy_atom_ang": 0.7, "binding_energy_eV": {"r²SCAN": 138.41, "HSE06": 138.46, "PBEsol": 138.32}, "shifts": [{"from": "free PH3's P bonded to 3 H", "eV": {"r²SCAN": 1.37, "HSE06": 1.42, "PBEsol": 1.28}, "initial-state_part_in_r²SCAN_eV": 2.44, "final-state_part_in_r²SCAN_eV": -1.07}], "in_r²SCAN": {"bader_charge_without_and_with_the_hole_e": [1.4, 0.2], "species'_gain_of_bader_electrons_with_the_hole": 0.13, "correction_for_the_hole's_images_already_included_eV": 3.09}}, {"line": "Al 2p3/2", "atom": "Al2", "which_is": "surface Al bonded to F and 4 O, and to P of the species", "atoms_like_it_with_itself": 1, "bond_lengths_ang": {"F": [1.83], "O": [1.83, 1.88, 1.92, 2.05], "species P": [2.54]}, "height_over_the_clean_face's_outermost_heavy_atom_ang": -1.8, "binding_energy_eV": {"r²SCAN": 81.72, "HSE06": 81.71, "PBEsol": 81.42}, "shifts": [{"from": "the substrate's own line", "eV": {"r²SCAN": 0.54, "HSE06": 0.52, "PBEsol": 0.49}, "initial-state_part_in_r²SCAN_eV": 0.57, "final-state_part_in_r²SCAN_eV": -0.03}], "in_r²SCAN": {"bader_charge_without_and_with_the_hole_e": [2.5, 2.83], "correction_for_the_hole's_images_already_included_eV": 2.76}}], "agreement_of_the_functionals": {"shifts_whose_sign_they_agree_on": 2, "shifts_whose_sign_they_disagree_on": 0, "their_mean_span": "0.09 eV, or 10% of the shifts' mean size"}, "clean_face's_top_atoms'_binding_energies_in_r²SCAN_eV": ["Al bonded to 2 F and 2 O, 1.0 Å deep: 81.18", "Al bonded to 2 F and 2 O, 2.4 Å deep: 81.94", "Al bonded to 2 F and 3 O, 1.5 Å deep: 81.08", "Al bonded to F and 4 O, 2.0 Å deep: 82.10", "Al bonded to 4 O and 2 F, 2.7 Å deep: 81.97", "Al bonded to 4 O, 2.9 Å deep: 80.53", "Al bonded to 4 O, 2.7 Å deep: 81.53"], "structure": {"about": "In Å, with z along the outward normal. The atoms with lines are numbered, and the rest of the species and the slab's nearest atoms follow.", "cell_ang": [[10.363, 0.0, 0.0], [-0.074, 10.699, 0.0], [0.0, 0.0, 23.0]], "atoms": ["P1 0.00 0.00 0.00", "Al2 0.63 -0.27 -2.45", "H 0.27 1.27 0.54", "H -1.35 -0.15 0.38", "H 0.60 -0.81 0.98", "F 2.00 0.83 -1.93", "O -0.87 -1.27 -2.79", "O 1.68 -1.82 -2.38", "O -0.56 1.15 -2.97", "O 1.57 -0.01 -4.26", "Al -1.89 0.04 -3.42", "Al 2.93 1.04 -3.44", "Al 2.51 -1.63 -4.07", "Al -0.40 -2.75 -3.59", "Al 0.02 2.58 -3.83", "F 1.18 3.98 -1.03", "O 1.01 -2.67 -4.68", "O 3.88 -0.48 -3.32", "O 1.80 2.60 -3.85", "Al 2.38 -3.29 -1.65"]}, "run_times": ["the ground state of a slab in VASP, in PBEsol and then r²SCAN and then HSE06, with its answer to a field (107 atoms): 587 s on 16 vCPUs (AMD EPYC).", "a core hole of a slab in VASP, in PBEsol and then r²SCAN and then HSE06, 2 runs (107 atoms): 396 to 409 s each on 16 vCPUs (AMD EPYC)."]}